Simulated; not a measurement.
{"formula": "La3Mg7Ag2", "space_group": "R-3m", "property": "plasma frequency and Fermi velocity", "method": {"name": "r²SCAN", "program": "The DFT code and BoltzTraP2 26.3.1", "known_error": "In our tests on 28 metals, its plasma frequencies missed the measured ones by 13% in the median and were mostly too high, most of all in the magnets Fe and FeSn, at 1.7 and 2.6 times the measured."}, "notes": ["BoltzTraP2 interpolated the bands from 512 irreducible k-points. The sums over the Fermi surface are at 300 K, without spin–orbit coupling. The plasma frequency is Drude's, unscreened. All electrons are taken to have one mean free path λ, which isn't calculated. Correlations that make electrons heavier are left out."], "values": {"plasma_frequency_eV": 3.25, "rms_fermi_velocity_1e5_m_per_s": 3.63, "resistivity_times_mean_free_path_1e-16_ohm_m2": 17.9, "lowest_plasma_frequency_eV": 3.13, "highest_plasma_frequency_eV": 3.47, "resistivity_times_mean_free_path_along_best_axis_1e-16_ohm_m2": 16.7, "resistivity_times_mean_free_path_along_worst_axis_1e-16_ohm_m2": 18.6}, "structure": {"cell": {"a": 6.08, "c": 28.965}, "sites": [["La", "3a", 0, 0, 0], ["La", "6c", 0, 0, 0.1459], ["Mg", "3b", 0, 0, 0.5], ["Mg", "18h", 0.1659, 0.8341, 0.2561], ["Ag", "6c", 0, 0, 0.3339]], "relaxed_in": "r²SCAN", "starting_structure": "a calculated one from the Alexandria database"}, "ground_state": {"method": "r²SCAN", "program": "dft", "energy_above_hull_meV_per_atom": 36, "magnetic_order": "none"}, "notes_on_the_results": {"notes": ["The plasma frequency is 3.13 eV in the ab plane and 3.47 along c, with a root mean square of 3.25. On their own k-mesh, these sums have 0.79 states per eV and atom at the Fermi level.", "The resistivity times λ is 18.6 × 10⁻¹⁶ Ω m² in the ab plane and 16.7 along c, with a harmonic mean of 17.9."]}, "run_times": {"this_property": ["r²SCAN single point with band energies, 7 runs (12 atoms, 196 k-points): from 8 s (bands at 35 k-points) to 25 s (bands at 512 k-points) on 16 vCPUs (AMD EPYC), summing to 2.2 min.", "BoltzTraP2, band interpolation and Boltzmann transport, 4 runs (12 atoms, 8 bands): from 3 s (35 irreducible k-points) to 5 s (512 irreducible k-points) on 4 vCPUs (AMD EPYC), summing to 15 s.", "Together these used 36 vCPU-minutes."]}}